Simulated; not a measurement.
{"formula": "Ca3Cu2Sn4", "space_group": "C2/m", "property": "optical response and colour of a metal", "method": {"name": "r²SCAN", "program": "dft", "known_error": "In our tests on 21 metals, its reflectance near 633 nm missed the measured one by 4 percentage points in the median, but by 19 to 28 in copper, TiN and AuAl₂, and in an earlier test by 38 in VN."}, "notes": ["The spectrum is that of independent particles, without local fields or spin–orbit coupling. The free electrons' damping isn't calculated, but taken as 0.1 eV. The transitions between bands are smeared by 0.1 eV, and their lifetimes, which would smooth peaks and dips, are left out.", "A reflectance is a flat surface's at normal incidence, and the colour is that of its mirror reflection in daylight. They and ε are means over polarisations. The film is free-standing and has that mean ε, and the sunlight is AM1.5G. The sphere is far smaller than the wavelength, and a value for a range is a mean over photon energy.", "r²SCAN puts the filled d bands of Cu too high, so any transitions from them begin too low, in a true metal by some tenths of an eV.", "The lowest plasmon is taken as the first energy at which ε₁ rises through zero with an ε₂ under 2, or under 5 if that zero is sharp. The strongest peak of energy loss can lie far higher. Over 8 eV ε₁ often grazes zero, so the plasmon can be many eV wide, and another zero could have counted. Its energy hasn't been tested against measurement."], "values": {"unscreened_plasma_energy_of_free_electrons_eV": 3.75, "least_unscreened_plasma_energy_over_polarisations_eV": 2.39, "polarisation_of_plasmon_and_onset": "in the direction in which the crystal conducts best", "lowest_plasmon_eV": 12.67, "interband_onset_eV": null, "reflectance_percent": {"450 nm": 52, "550 nm": 47, "633 nm": 48, "650 nm": 47}, "permittivity_at_633_nm": {"ε1": 5.6, "ε2": 19}, "interband_ε2": {"0.5 eV": 23, "0.75 eV": 15, "1 eV": 12, "1.25 eV": 15, "1.5 eV": 17, "2 eV": 19, "3 eV": 17, "5 eV": 6.4}, "colour_CIELAB": {"L*": 75, "a*": 2, "b*": -4, "C*": 4}, "sunlight_absorbed_by_an_opaque_piece_percent": 50, "daylight_through_a_10_nm_film_percent": 26, "width_of_hyperbolic_range_eV": 0.0, "absorption_of_a_small_sphere_in_water_um2_per_um3": {"400 to 700 nm": 13, "700 to 1350 nm": 6.6}, "mean_interband_ε2_from_800_to_2500_nm": 15}, "structure": {"cell": {"a": 11.62, "b": 4.478, "c": 8.638, "beta": 101.87}, "sites": [["Ca", "2a", 0, 0, 0], ["Ca", "4i", 0.381, 0, 0.3036], ["Cu", "4i", 0.2908, 0, 0.6049], ["Sn", "4i", 0.089, 0, 0.3946], ["Sn", "4i", 0.294, 0, 0.916]], "relaxed_in": "r²SCAN", "starting_structure": "a calculated one from the Alexandria database"}, "ground_state": {"method": "r²SCAN", "program": "dft", "energy_above_hull_meV_per_atom": 11, "magnetic_order": "none"}, "notes_on_the_results": {"notes": ["The free electrons' plasma energy is 3.75 eV (4.4 at 10° from a, 4.2 along b and 2.4 at 22° from c). The plasmon is given for light polarised in the direction in which the crystal conducts best. That polarisation's ε₁ first rises through zero at 1.20 eV, but with an ε₂ of 19 that is too damped to count as a plasmon. The lowest zero that is sharp, or has little loss, is the plasmon at 12.67 eV.", "Up to 8 eV, the mean ε₂ of the transitions between bands has a local peak of 19 at 2.0 eV. For light polarised in the direction in which the crystal conducts best, the ε₂ of the transitions between bands is already over 1 at 0.3 eV, the lowest energy that is looked at, so no onset is given. A clear window, in which it stays under 1 just above the plasmon, is looked for only where the plasmon lies under 5 eV.", "At 633 nm, by axis, ε is 1.8 + 22i at 23° from a, 5.1 + 16i along b and 10 + 18i at 35° from c. Depending on the polarisation, the reflectance runs from 42 to 55%, a contrast of 13 points.", "The absorption of a small sphere of it in water has no strong, clear peak between 0.5 and 5 eV, but rises to 85 μm² per μm³ by 5 eV. The sphere's plasmon needs ε₁ near −3.5 and a small ε₂.", "From 2.03 eV to 3.14 eV, ε₁ is negative for one polarisation and positive for another, and that is the widest of several such stretches. But to count as hyperbolic it has to be larger in size than ε₂ in both, and no such range is 0.05 eV wide. Within that stretch it comes nearest at 2.72 eV, where ε is −7.1 + 17i at 31° from c and 7.0 + 17i at 43° from a."]}, "run_times": {"this_property": ["r²SCAN single point with independent-particle optics (9 atoms, 300 k-points, 140 bands, k·p interpolation between the k-points): 2.3 min on 4 vCPUs (AMD EPYC)."]}}